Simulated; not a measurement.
{"formula": "CaMgAsBr", "space_group": "R-3m", "property": "band gap under pressure", "method": {"name": "r²SCAN+rVV10, from cells of slightly less and more volume with the shape and atoms relaxed, at 0 K", "program": "dft", "known_error": "In our tests of r²SCAN on nine mostly stiff crystals without moments, the gap's dE/d ln V was on average 1.0 eV from the measured one and its dE/dP 7 meV per GPa, though a soft crystal's error per GPa can be many times that."}, "notes": ["Its molecules, chains or layers are only weakly bound to one another, so the modulus, and any slope per GPa, is rough.", "The remaining notes are on the crystal's structure and ground state.", "The gap in r²SCAN+rVV10 is typically 20 to 30% too narrow, by our tests."], "caution": "Some of these results are doubtful; see the notes after them.", "structure": {"cell": {"a": 4.313, "c": 39.591}, "sites": [["Ca", "6c", 0, 0, 0.0902], ["Mg", "6c", 0, 0, 0.3094], ["As", "6c", 0, 0, 0.3782], ["Br", "6c", 0, 0, 0.2053]], "relaxed_in": "r²SCAN+rVV10", "starting_structure": "a calculated one from the Alexandria database"}, "values": {"gap_slope_with_pressure_meV_per_GPa": -17.7, "gap_slope_with_log_volume_eV": 0.47, "least_direct_gap_slope_with_log_volume_eV": 0.1, "hydrostatic_bulk_modulus_GPa": 26.5}, "ground_state": {"method": "r²SCAN+rVV10", "program": "dft", "energy_above_hull_meV_per_atom": 5, "band_gap_eV": 2.29, "magnetic_order": "none"}, "notes_on_the_results": {"notes": ["With 2% less and more volume (steps of 0.02 in ln V), and the shape and atoms relaxed, the pressure changes by +0.59 and −0.46 GPa, which is a bulk modulus of 26.5 GPa. Each 1% of volume changes a by 0.16% and c by 0.67%.", "The r²SCAN+rVV10 gap changes by −9 meV when squeezed and by +10 meV when stretched, so dE/d ln V is 0.47 eV and dE/dP is −17.7 meV per GPa.", "The least direct gap changes by −2 meV when squeezed and by +2 meV when stretched, so its dE/d ln V is 0.10 eV and its dE/dP is −3.7 meV per GPa.", "A slope of under 1 eV in the volume is within the method's error, so even its sign is unsure."]}, "run_times": {"this_property": ["r²SCAN+rVV10 relaxation in a fixed cell, 7 runs (8 atoms, 196 k-points): from 3 s (1 step) to 7 s (4 steps) on 16 vCPUs, summing to 38 s.", "r²SCAN+rVV10 single point with band energies, 3 runs (8 atoms, bands at 25 k-points): from 4 s (64 k-points) to 4 s (49 k-points) on 4 vCPUs (AMD EPYC), summing to 12 s.", "Together these used 11 vCPU-minutes."]}}